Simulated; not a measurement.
{"step": "CH3F* → CH3* + F*", "face": "D0₂₃-ZrAl₃(110)", "about": "Part of a network of reactions for the thermal atomic layer deposition of ZrAl3 on itself. The slab was cut from the crystal at rev-vdW-DF2's lattice (a = 4.007, c = 17.296 Å), and is 8.6 Å thick, with its lowest 57% of atoms held and Al outermost. In rev-vdW-DF2 it had the lowest surface energy of 26 endings of 5 low-index faces that aren't polar, each in its smallest cell, at chemical potentials midway between those of the film's equilibria with its two neighbouring solids. In rev-vdW-DF2's tests of this slab with Cl, CO and an adatom, a finer k-mesh than the energies' moved an energy of adsorption by up to 0.03 eV (1.9%), a wider cell (where the site was the same) by 0.01 eV (0.7%), and more held layers by 0.05 eV (3.6%), where the percentages are of those energies' mean size. The film is taken to be this form of the crystal, though it may grow in another, or be amorphous.", "method": "Plane-wave PAW DFT in our DFT code. rev-vdW-DF2 made the structures and vibrations, from starts that learned potentials proposed, and r²SCAN+rVV10, optB88-vdW and RPBE are single points on those structures. optB88-vdW is close kin to rev-vdW-DF2, so their agreement shows little, and RPBE has no dispersion, so it binds large fragments too weakly. A star marks what is adsorbed. Each fragment is alone in its cell on a clean face, where a film that grows is crowded and rough. Energies are electronic, with no zero-point energy unless they say so. The slab is Al66Zr18, with its lowest 48 atoms held, in a cell of 1.47 nm² by 25 Å, with a dipole correction. Its k-mesh is 2×2 shifted for structures and 3×3 shifted for energies, which are extrapolated from a Gaussian smearing of 0.2 eV. Each energy had a search for lower electronic states. rev-vdW-DF2's also tested for a magnet, and the other methods have spin only where it found one. Wavenumbers are with the slab held still, so by the reduced mass the stretch of a bond to one of its atoms is too low, by up to about half where that atom is much the lighter. Reactants and products are each at their lowest found, and apart, from runs that aren't among those timed here. Free molecules and solids were relaxed in rev-vdW-DF2 too, in cells and meshes of their own, and each method has one cutoff for them and the slab. Atoms count as bonded within 1.22 times the sum of their covalent radii plus 0.1 Å, and hollows of different stacking aren't told apart.", "search": "The learned potential PET-MAD began 18 scans and 40 guesses with the bonds half made, and refined the lowest, which it also tried at 24 other places. Another learned potential climbed from 32 copies of the lowest tops. DFT tried 4 of the lowest paths, and a lower one may exist. Moves between sites and conformers are taken to be faster than the step. One calculator jumped between all these structures, which is the likely cause of any warning on its trajectory's energy.", "known_errors": ["Against 15 barriers of small molecules on Ru, Rh, Ir and NiAl, derived from measurements (three are those of functionals that match molecular beams, one of them RPBE), the mean absolute error was 0.41 eV (46% of the mean size) in rev-vdW-DF2, 0.50 (55%) in r²SCAN+rVV10, 0.35 (39%) in optB88-vdW and 0.16 (18%) in RPBE. On average rev-vdW-DF2 put the 7 from the gas 0.56 eV (77%) too low, the 5 splittings on the surface 0.29 eV (31%) too low and the 3 recombinations 0.28 eV (22%) too high. In rev-vdW-DF2, 29 differences between them of over 0.2 eV (0.87 on average) were 58% off, and 86% had the right sign. So rev-vdW-DF2 missed our pass mark (0.2 eV and 25%, with differences under 50% off and 85% right in sign). RPBE met it. Trends between faces are barely tested. No measured case had a halogen, a precursor or a large ligand, or was on Mo or a silicide.", "A random 162 steps were searched again on PET-MAD alone, about three times as hard and from another seed. In rev-vdW-DF2 its top was over 0.1 eV lower (about 14% of a typical barrier) in 24, and that much higher in 11. Only 10 of the lower ones were converged saddles that lead to the products, and those were at most 0.5 eV lower.", "As a test of the program alone, VASP made r²SCAN+rVV10 single points on the same structures for 1099 steps of smaller fragments without spin. Its barriers differed from our DFT code's by a mean 0.004 eV (0.6% of their mean size), and by at most 0.03."], "outcome": "The top is a saddle that was converged on DFT's forces, with a negative curvature along its mode. DFT relaxations from its two sides gave the structures before and after it. Those could stop at 0.05 eV/Å, so either may be a shelf and no true minimum.", "top_above_the_reactants_eV": {"rev-vdW-DF2": 0.47, "r²SCAN+rVV10": 0.51, "optB88-vdW": 0.42, "RPBE": 0.52, "range": "0.10 eV, 21% of their mean size (0.09 eV without RPBE)"}, "top_above_the_free_molecule_eV": {"rev-vdW-DF2": 0.18, "r²SCAN+rVV10": 0.17, "optB88-vdW": 0.09, "RPBE": 0.56, "range": "0.47 eV, 188% of their mean size (0.09 eV without RPBE)", "signs": "agree"}, "reaction_energy_eV": {"rev-vdW-DF2": -2.44, "r²SCAN+rVV10": -2.55, "optB88-vdW": -2.51, "RPBE": -2.34, "range": "0.21 eV, 9% of their mean size (0.11 eV without RPBE)", "signs": "agree"}, "rates": {"about": "By transition-state theory, at kT/h over the highest in free energy of the top and the two sides, with no tunnelling, diffusion or count of equivalent paths. Where two fragments meet, a constant is per site, and is to be multiplied by both coverages. The adsorbate's atoms vibrate harmonically on a rigid slab, with imaginary modes and those under 50 cm⁻¹ raised to that, which understates the entropy of what is loosely bound.", "°C": [200, 300, 400], "forward": {"rev-vdW-DF2_zero_point_change_to_the_top_eV": -0.1, "rev-vdW-DF2_prefactor_over_the_top_at_300_°C_per_s": "4.6e+12", "log10_rate_constant_per_s": {"rev-vdW-DF2": [8.7, 9.4, 10.0], "r²SCAN+rVV10": [8.2, 9.1, 9.7], "optB88-vdW": [9.2, 9.9, 10.4], "RPBE": [8.2, 9.0, 9.6], "range": [1.0, 0.9, 0.8], "range_without_RPBE": [1.0, 0.8, 0.7]}}, "backward": {"rev-vdW-DF2_zero_point_change_to_the_top_eV": -0.01, "rev-vdW-DF2_prefactor_over_the_top_at_300_°C_per_s": "3.1e+13", "log10_rate_constant_per_s": {"rev-vdW-DF2": [-17.5, -12.0, -8.2], "r²SCAN+rVV10": [-19.1, -13.4, -9.3], "optB88-vdW": [-17.6, -12.2, -8.3], "RPBE": [-16.9, -11.6, -7.8], "range": [2.2, 1.8, 1.5], "range_without_RPBE": [1.6, 1.4, 1.1]}}, "from_the_gas": {"about": "Of an ideal gas that is trapped at every collision, and then either leaves or takes this step, on 15 sites a nm².", "collisions_per_site_and_s_at_10_Pa": [14000.0, 13000.0, 12000.0], "log10_chance_per_collision": {"rev-vdW-DF2": [-3.4, -2.9, -2.6], "r²SCAN+rVV10": [-3.3, -2.9, -2.5], "optB88-vdW": [-2.4, -2.2, -2.0], "RPBE": [-7.4, -6.3, -5.5], "range": [5.0, 4.1, 3.5], "range_without_RPBE": [1.0, 0.7, 0.6]}}}, "in_rev-vdW-DF2": {"apart": {"CH3F*": "F to 1 Al", "CH3*": "C to 1 Al", "F*": "F to 2 Al"}, "along_the_path": {"before": {"eV_against_the_top_on_the_structures_mesh": -0.44, "parting_C1–F5_Å": 1.44, "bonded": "F to 1 Al"}, "top": {"eV_against_the_top_on_the_structures_mesh": 0.0, "parting_C1–F5_Å": 1.85, "bonded": "F to 1 Al"}, "after": {"eV_against_the_top_on_the_structures_mesh": -2.55, "parting_C1–F5_Å": 2.94, "bonded": "C to 1 Al; F to 1 Al"}}, "at_the_top": {"bonds_to_the_slab_Å": {"F5–Al(s)": [1.82]}, "own_bonds_Å": {"C1–H2": 1.09, "C1–H3": 1.09, "C1–H4": 1.09}, "bader_charge_e": -0.46, "bader_charges_e": {"C1": 0.11, "H2": 0.07, "H3": 0.08, "H4": 0.07, "F5": -0.78}, "work_function_eV": {"clean": 4.21, "with_it": 3.95}, "moment_of_the_cell_μB": 0.36, "largest_move_of_a_slab_atom_Å": 0.14, "wavenumbers_cm-1": "509i 53 66 88 99 123 358 719 732 1036 1370 1372 3014 3178 3197", "structure_Å": "C1 0.00 0.00 2.78; H2 -0.26 -1.02 2.50; H3 -0.23 0.33 3.79; H4 0.84 0.46 2.27; F5 -1.40 0.87 1.94; Al(s) -1.57 0.82 0.13"}}, "notes": ["No barrier was sought between the gas and its adsorbed state."], "run_times": ["a search for a fragment's poses with the learned potential PET-MAD (89 atoms): 243 s on 16 vCPUs (Intel Xeon).", "a search for a step's saddles with the learned potential PET-MAD (89 atoms): 1,306 s on 16 vCPUs (AMD EPYC).", "rev-vdW-DF2 search for a saddle and its ends in our DFT code, with the learned potential PET-MAD choosing the steps, 3 runs (89 atoms): 610 to 917 s each on 16 vCPUs (AMD EPYC, Intel Xeon).", "rev-vdW-DF2 relaxation of a slab in our DFT code (84 atoms): 34 s on 16 vCPUs (Intel Xeon).", "rev-vdW-DF2 single point on a slab in our DFT code, with a search for lower electronic states, 4 runs (84 to 89 atoms): 63 to 702 s each on 16 vCPUs (AMD EPYC, Intel Xeon).", "r²SCAN+rVV10 single point on a slab in our DFT code, with a search for lower electronic states, 3 runs (84 to 89 atoms): 99 to 860 s each on 16 vCPUs (AMD EPYC, Intel Xeon).", "optB88-vdW single point on a slab in our DFT code, with a search for lower electronic states, 3 runs (84 to 89 atoms): 56 to 492 s each on 16 vCPUs (AMD EPYC, Intel Xeon).", "RPBE single point on a slab in our DFT code, with a search for lower electronic states, 3 runs (84 to 89 atoms): 31 to 267 s each on 16 vCPUs (AMD EPYC, Intel Xeon).", "searches for saddles and their ends with a learned potential, and not DFT (89 atoms): 46 s on one shared H100.", "rev-vdW-DF2 force constants of an adsorbate by finite differences in our DFT code, 2 runs (89 atoms): 626 to 1,029 s each on 16 vCPUs (AMD EPYC, Intel Xeon)."]}